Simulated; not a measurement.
{"formula": "Cs2AgCuF6", "space_group": "I4/mmm", "property": "electric field gradients and quadrupole couplings", "method": {"name": "r²SCAN+U (U = 3 eV on Cu)", "program": "dft", "known_error": "In our tests on 74 crystals, none a known magnet or with a U, 83 quadrupole couplings lay typically 10% from the measured ones, but small ones can be far off, and in four salts with nearly degenerate d orbitals Fe's Mössbauer splittings were mostly 1.6 to 3 times too large."}, "notes": ["The gradients are for atoms at rest. Vzz is the tensor's principal value of largest size. A coupling is the size of eQVzz/h, for the isotope's tabulated quadrupole moment Q (Stone, IAEA, INDC(NDS)-0833, 2021). A site's number counts its element's sites in the structure's order.", "The gradients are those of the magnetic state, whose order, uneven filling of the orbitals or slight distortion can give a site a gradient or an asymmetry that the structure's symmetry forbids. Where it makes a site's atoms differ, the largest is given. An NQR line leaves out the hyperfine field of that order, which would split it.", "The remaining notes are on the crystal's structure and ground state.", "r²SCAN+U can choose the wrong magnetic order, or give one to a crystal that really has none.", "Where Cu is beyond divalent, the gap and the moments can be false: r²SCAN with a U gave both to LaCuO₃, whose films are paramagnetic metals (Wang et al., arXiv:2504.07369, 2025)."], "caution": "The crystal's structure or ground state is in some doubt; see the notes after the results.", "structure": {"cell": {"a": 6.1, "c": 8.943}, "sites": [["Cs", "4d", 0, 0.5, 0.25], ["Ag", "2a", 0, 0, 0], ["Cu", "2b", 0, 0, 0.5], ["F", "4e", 0, 0, 0.2293], ["F", "8h", 0.278, 0.278, 0]], "relaxed_in": "r²SCAN+U (U = 3 eV on Cu)", "starting_structure": "a calculated one from the Open Quantum Materials Database"}, "values": {"sites": {"Cs": {"Vzz_1e21_V_per_m2": 0.07, "asymmetry": 0.0, "isotope": "133Cs", "quadrupole_coupling_size_MHz": 0.0058, "highest_NQR_line_MHz": 0.0012}, "Ag": {"Vzz_1e21_V_per_m2": 12.9, "asymmetry": 0.0}, "Cu": {"Vzz_1e21_V_per_m2": -17.7, "asymmetry": 0.0, "Vzz_axis": "along c", "isotope": "63Cu", "quadrupole_coupling_size_MHz": 94.3, "highest_NQR_line_MHz": 47.2}, "F1": {"Vzz_1e21_V_per_m2": 15.3, "asymmetry": 0.0}, "F2": {"Vzz_1e21_V_per_m2": 13.1, "asymmetry": 0.09}}}, "ground_state": {"method": "r²SCAN+U", "program": "dft", "energy_above_hull_meV_per_atom": 9, "magnetic_order": "antiferromagnetic"}, "notes_on_the_results": {"notes": ["By Löwdin's projections, Cu's d orbitals hold 9.16 electrons, and dxy + dx²−y² − (dxz + dyz)/2 − dz² is −0.71, with z along the axis of Vzz. These counts move charge from anions to cations, so they compare only between sites with like neighbours, and to about 0.03 electron. A positive imbalance makes Vzz more positive, but uneven p orbitals, which aren't counted, often outweigh it.", "The remaining notes are on the crystal's structure and ground state.", "The electrons with a U may settle in several states, and this is the lowest that a search found in this cell.", "The crystal has moments on Ag, which has no U, and in our tests on such compounds so narrow a gap in r²SCAN+U was typically a seventh of HSE06's."]}, "run_times": {"this_property": ["r²SCAN+U single point with electric field gradients (20 atoms, 108 k-points, spin-polarised): 25 s on 16 vCPUs (Intel Xeon).", "r²SCAN+U single point (20 atoms, 108 k-points, spin-polarised): 18 s on 16 vCPUs (AMD EPYC).", "Together these used 11 vCPU-minutes."]}}